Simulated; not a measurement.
{"formula": "Pd3In", "space_group": "I4/mmm", "property": "lattice thermal conductivity", "of": {"temperature_K": 600}, "method": {"name": "the phonons' Boltzmann equation with three-phonon, four-phonon and isotope scattering but none by electrons, and wave-like tunnelling between branches, on forces from r²SCAN", "program": "The DFT code, phono3py 4.13 and FourPhonon 1.3, with our own scripts for the force constants", "known_error": "In our test on six metals, against the lattice's part in published calculations that have the electrons' scattering, three came within 15% and three were about 2 to 4 times too high, and four carbides and nitrides that we checked for their high values were 4 to 9 times too high."}, "notes": ["The conductivity is a mean over directions, for the perfect lattice as it is at 0 K, whether or not that survives to this temperature.", "The force constants were fitted to the forces in 96 randomly displaced supercells, without the long-range forces of Born charges, which need a gap.", "In r²SCAN the crystal has no gap, or one of under 0.1 eV. Heat that electrons carry, which is most of a good metal's, is left out, and so is their scattering of phonons. In our test, InAs, InSb and black phosphorus, whose calculated gaps are under 0.1 eV, came within 13% of their measured conductivities. Cu, TiC and θ-TaN came within 15% of the lattice's part in published calculations that have that scattering, but W was 4 times as high. Al was about 2 to 3.5 times as high as published even without it. TiN, HfN, TaC and NbC, which were checked for their high values, were 4 to 9 times as high as published lattice parts.", "The strongest bonds set the cubic forces' share, which says little of a loosely held atom.", "The carriers' medians are weighted by the heat that each mode carries, and that of the free path needn't be the product of the other two. These medians follow whichever modes still carry the heat, so more scattering can raise them.", "Branches are counted from the lowest at each wavevector.", "The phonons' mesh has 4,050 wavevectors, and a listed mode's share of the heat is that of all its equivalent wavevectors together. The modes nearest Γ also stand for the longer waves that the mesh misses, so their shares, and those of the lowest frequencies, depend on the mesh. The four-phonon rates are sampled at random, so the lifetime and share of a mode that is scattered mostly that way can be far off.", "Tunnelling between branches is in the conductivity, and is left out of the shares of the heat and of the medians.", "The grains' walls are taken to scatter every phonon. The values by axis within one grain have the bulk crystal's tunnelling.", "An element's sites are numbered in the order in which the structure lists them.", "The heat capacity and the diffusivity too are the vibrations' alone.", "The supercells' electrons are smeared by 0.2 eV, which weakens any anomaly that comes from the Fermi surface.", "Wavevectors q are in the reciprocal axes of the conventional cell."], "caution": "Some of these results are doubtful; see the notes after them.", "structure": {"cell": {"a": 4.122, "c": 7.527}, "sites": [["Pd", "2a", 0, 0, 0], ["Pd", "4d", 0, 0.5, 0.25], ["In", "2b", 0, 0, 0.5]], "relaxed_in": "r²SCAN", "starting_structure": "a calculated one from the Materials Project"}, "values": {"conductivity_W_per_m_K": 2.9, "conductivity_by_axis_W_per_m_K": {"a": 2.7, "b": 2.7, "c": 3.5}, "isotopically_pure_conductivity_W_per_m_K": 3.0, "conductivity_in_100_nm_grains_W_per_m_K": 2.7, "conductivity_by_axis_within_one_100_nm_grain_W_per_m_K": {"a": 2.4, "b": 2.4, "c": 3.2}, "frequency_below_which_heat_is_carried_in_100_nm_grains_cm-1": {"50%": 94, "90%": 150}, "percent_of_heat_by_the_lowest_three_branches_in_100_nm_grains": 53, "lattice_thermal_diffusivity_mm2_per_s": 1.1, "isochoric_heat_capacity_MJ_per_m3_K": 2.57, "heat_carriers": {"median_free_path_nm": 3.0, "median_speed_km_per_s": 2.2, "median_lifetime_ps": 1.2, "percent_of_heat_capacity_that_carries_half_the_heat": 7.2}, "frequency_below_which_heat_is_carried_cm-1": {"50%": 85, "90%": 148}, "percent_of_heat_by_frequency_cm-1": {"0 to 20": 8, "20 to 40": 14, "40 to 60": 13, "60 to 80": 11, "80 to 100": 12, "100 to 120": 15, "120 to 140": 12, "140 to 160": 9, "160 to 180": 4, "over 180": 1}, "percent_of_heat_by_branch": {"1": 19, "2": 15, "3": 24, "4": 6, "5": 9, "6": 5, "7 to 12": 22}, "modes_that_carry_the_most_heat": [{"branch": 3, "at": "q = (1/15, 0, 0)", "equivalent_wavevectors": 4, "frequency_cm-1": 23, "speed_km_per_s": 4.2, "lifetime_ps": 34, "percent_of_heat": 3.0}, {"branch": 3, "at": "q = (0, 0, 1/9)", "equivalent_wavevectors": 2, "frequency_cm-1": 20, "speed_km_per_s": 4.0, "lifetime_ps": 61, "percent_of_heat": 2.1}, {"branch": 3, "at": "q = (1/15, 0, 1/9)", "equivalent_wavevectors": 8, "frequency_cm-1": 34, "speed_km_per_s": 4.6, "lifetime_ps": 9.4, "percent_of_heat": 1.6}, {"branch": 3, "at": "q = (1/15, 1/15, 0)", "equivalent_wavevectors": 4, "frequency_cm-1": 33, "speed_km_per_s": 4.2, "lifetime_ps": 19, "percent_of_heat": 1.4}, {"branch": 1, "at": "q = (1/15, 0, 0)", "equivalent_wavevectors": 4, "frequency_cm-1": 12, "speed_km_per_s": 2.1, "lifetime_ps": 45, "percent_of_heat": 1.0}, {"branch": 2, "at": "q = (1/15, 0, 0)", "equivalent_wavevectors": 4, "frequency_cm-1": 14, "speed_km_per_s": 2.6, "lifetime_ps": 27, "percent_of_heat": 0.9}, {"branch": 3, "at": "q = (1/15, 1/15, 1/9)", "equivalent_wavevectors": 8, "frequency_cm-1": 42, "speed_km_per_s": 4.6, "lifetime_ps": 6.0, "percent_of_heat": 0.9}, {"branch": 2, "at": "q = (1/15, 0, 1/9)", "equivalent_wavevectors": 8, "frequency_cm-1": 17, "speed_km_per_s": 2.4, "lifetime_ps": 19, "percent_of_heat": 0.9}], "heat_capacity_weighted_anharmonic_linewidth_percent_of_frequency": 5.5, "cubic_forces_at_classical_thermal_displacements_percent_of_harmonic": 29, "four_phonon_percent_of_heat_carrying_phonons_scattering": 19, "tunnelling_percent_of_conductivity": 11}, "ground_state": {"method": "r²SCAN", "program": "dft", "energy_above_hull_meV_per_atom": 6, "magnetic_order": "none"}, "notes_on_the_results": {"notes": ["The conductivity would be 27% higher without four-phonon scattering, and 6% lower in the relaxation-time approximation.", "Our own correction for the longest sound waves, which phono3py's mesh samples poorly, gives 5% of the conductivity.", "Tunnelling isn't calculated again for the mean values without four-phonon scattering, with one isotope of each element and in grains, but is held at 0.31 W/(m K).", "By the fitted force constants, the lowest optical mode at Γ is 132 cm⁻¹, moving the atoms mostly along c, with 100% of its kinetic energy on Pd (100% on Pd2); and the lowest mode of the waves that double the cell, at q = (1/2, 1/2, 0), is 46 cm⁻¹, with 82% of its kinetic energy on Pd (55% on Pd2 and 27% on Pd1) and 18% on In.", "At 600 K its phonons are strongly damped. Heat then also shifts their frequencies, which is left out, and can change the value by a third or more.", "A separate calculation of its harmonic spectrum, by frozen waves, found no imaginary mode at its own wavevectors.", "The remaining notes are on the crystal's structure and ground state.", "The crystal lies 6 meV per atom above another structure of this formula, one from the Materials Project in space group I4/mmm too but with its atoms arranged differently."]}, "run_times": {"this_property": ["Drawing of randomly displaced supercells: 1 s on 4 vCPUs (AMD EPYC).", "r²SCAN single point, 100 runs: from 12 s (16 atoms, 96 k-points) to 63 s (32 atoms, 100 k-points) on 16 vCPUs (AMD EPYC), summing to 38 min.", "phono3py and FourPhonon, phonon Boltzmann transport with three-phonon scattering and randomly sampled four-phonon processes, after a fit of force constants to given forces (4 atoms, 4,050 three-phonon q-points): 3.9 min on 16 vCPUs (AMD EPYC).", "Together these used 11 vCPU-hours."]}}